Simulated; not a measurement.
{"formula": "WOF3", "space_group": "P2_12_12_1", "property": "lattice thermal conductivity", "of": {"temperature_K": 300}, "method": {"name": "the phonons' Boltzmann equation with three-phonon, four-phonon and isotope scattering but none by spins, and wave-like tunnelling between branches, on forces from r²SCAN+U", "program": "The DFT code, phono3py 4.13 and FourPhonon 1.3, with our own scripts for the force constants", "known_error": "In our test of r²SCAN near 300 K on 44 crystals that are bonded in three dimensions, it lay typically 13% above single crystals' measured values and 50% above polycrystals', and one in ten was off by a factor of 2. None of those was a metal or a magnet, or held hydrogen."}, "notes": ["The crystal is taken as perfectly ordered, and any mixing of its elements on one kind of site, as in a solid solution, would usually lower the conductivity, and greatly if their masses differ widely.", "The conductivity is a mean over directions, for the perfect lattice as it is at 0 K, whether or not that survives to this temperature.", "The force constants were fitted to the forces in 66 randomly displaced supercells, with Born charges found by perturbation theory with PBEsol+U, on the crystal as relaxed in that, with a U of 6.2 eV on W.", "The forces are those of the antiferromagnetic state that was calculated, at 0 K. Heat that the spins carry is left out, and so is their scattering of phonons. That scattering would lower the lattice's part, above all where the spins are disordered. In our test at 300 K, MnF₂, MnO and MnTe, and NiO and Fe₂O₃ with a U, came out at 0.7 to 1.4 times their measured conductivities, but Cr₂O₃ at 3.4 times.", "The strongest bonds set the cubic forces' share, which says little of a loosely held atom.", "The carriers' medians are weighted by the heat that each mode carries, and that of the free path needn't be the product of the other two. These medians follow whichever modes still carry the heat, so more scattering can raise them.", "Branches are counted from the lowest at each wavevector.", "The phonons' mesh has 315 wavevectors, and a listed mode's share of the heat is that of all its equivalent wavevectors together. The modes nearest Γ also stand for the longer waves that the mesh misses, so their shares, and those of the lowest frequencies, depend on the mesh.", "Tunnelling between branches is in the conductivity, and is left out of the shares of the heat and of the medians.", "An element's sites are numbered in the order in which the structure lists them.", "The heat capacity and the diffusivity too are the vibrations' alone.", "Wavevectors q are in the reciprocal axes of the conventional cell.", "The values leave out spin–orbit coupling.", "The remaining notes are on the crystal's structure and ground state.", "The gap in r²SCAN+U may be too narrow, but a U on Mo or W can also open a gap in a crystal that is really a metal.", "The magnetic orders were compared without spin–orbit coupling, which is strong on W, and can change which is lowest.", "r²SCAN+U can choose the wrong magnetic order, or give one to a crystal that really has none.", "A U can give moments to a compound with one d electron that really has none, as it does the metal SrVO₃, and VO₂, whose ions really pair."], "caution": "Some of these results are doubtful; see the notes after them.", "values": {"conductivity_W_per_m_K": 2.4, "conductivity_by_axis_W_per_m_K": {"a": 1.9, "b": 2.9, "c": 2.5}, "isotopically_pure_conductivity_W_per_m_K": 2.4, "conductivity_in_100_nm_grains_W_per_m_K": 1.9, "conductivity_by_axis_within_one_100_nm_grain_W_per_m_K": {"a": 1.5, "b": 2.3, "c": 1.9}, "frequency_below_which_heat_is_carried_in_100_nm_grains_cm-1": {"50%": 46, "90%": 364}, "percent_of_heat_by_the_lowest_three_branches_in_100_nm_grains": 61, "lattice_thermal_diffusivity_mm2_per_s": 0.96, "isochoric_heat_capacity_MJ_per_m3_K": 2.51, "heat_carriers": {"median_free_path_nm": 19, "median_speed_km_per_s": 1.8, "median_lifetime_ps": 9.8, "percent_of_heat_capacity_that_carries_half_the_heat": 1.2}, "frequency_below_which_heat_is_carried_cm-1": {"50%": 39, "90%": 312}, "percent_of_heat_by_frequency_cm-1": {"0 to 100": 81, "100 to 200": 6, "200 to 300": 3, "300 to 400": 3, "400 to 500": 1, "500 to 600": 0, "600 to 700": 1, "700 to 800": 3, "over 800": 3}, "percent_of_heat_by_branch": {"1": 26, "2": 25, "3": 19, "4": 6, "5": 3, "6": 2, "7 to 60": 20}, "modes_that_carry_the_most_heat": [{"branch": 1, "at": "q = (1/9, 1/7, 1/5)", "equivalent_wavevectors": 8, "frequency_cm-1": 24, "speed_km_per_s": 2.2, "lifetime_ps": 22, "percent_of_heat": 2.8}, {"branch": 2, "at": "q = (0, 1/7, 0)", "equivalent_wavevectors": 2, "frequency_cm-1": 20, "speed_km_per_s": 2.1, "lifetime_ps": 56, "percent_of_heat": 2.6}, {"branch": 3, "at": "q = (1/9, 0, 0)", "equivalent_wavevectors": 2, "frequency_cm-1": 19, "speed_km_per_s": 2.5, "lifetime_ps": 52, "percent_of_heat": 2.5}, {"branch": 2, "at": "q = (0, 0, 1/5)", "equivalent_wavevectors": 2, "frequency_cm-1": 19, "speed_km_per_s": 2.5, "lifetime_ps": 50, "percent_of_heat": 2.4}, {"branch": 1, "at": "q = (0, 0, 1/5)", "equivalent_wavevectors": 2, "frequency_cm-1": 15, "speed_km_per_s": 2.0, "lifetime_ps": 59, "percent_of_heat": 2.0}, {"branch": 2, "at": "q = (0, 1/7, 1/5)", "equivalent_wavevectors": 4, "frequency_cm-1": 24, "speed_km_per_s": 2.1, "lifetime_ps": 28, "percent_of_heat": 1.9}, {"branch": 3, "at": "q = (0, 1/7, 0)", "equivalent_wavevectors": 2, "frequency_cm-1": 31, "speed_km_per_s": 3.3, "lifetime_ps": 19, "percent_of_heat": 1.9}, {"branch": 2, "at": "q = (1/9, 1/7, 1/5)", "equivalent_wavevectors": 8, "frequency_cm-1": 26, "speed_km_per_s": 1.9, "lifetime_ps": 20, "percent_of_heat": 1.9}], "heat_capacity_weighted_anharmonic_linewidth_percent_of_frequency": 2.5, "cubic_forces_at_classical_thermal_displacements_percent_of_harmonic": 18, "four_phonon_percent_of_heat_carrying_phonons_scattering": 13, "tunnelling_percent_of_conductivity": 10}, "structure": {"cell": {"a": 5.103, "b": 5.555, "c": 9.226}, "sites": [["W", "4a", 0.1521, 0.1272, 0.1424], ["O", "4a", 0.0152, 0.3785, 0.2418], ["F", "4a", 0.0286, 0.8982, 0.7407], ["F", "4a", 0.1712, 0.6448, 0.4978], ["F", "4a", 0.2394, 0.1052, 0.5097]], "relaxed_in": "r²SCAN+U (U = 3 eV on W)", "starting_structure": "a calculated one from the Materials Project"}, "ground_state": {"method": "r²SCAN+U", "program": "dft", "energy_above_hull_meV_per_atom": 0, "magnetic_order": "antiferromagnetic"}, "notes_on_the_results": {"notes": ["Those differ slightly, which adds to the error of any difference between the runs, and can by itself fail a check.", "The conductivity would be 16% higher without four-phonon scattering, and 1% lower in the relaxation-time approximation.", "Our own correction for the longest sound waves, which phono3py's mesh samples poorly, gives 13% of the conductivity.", "The grains' walls are taken to scatter every phonon. The conductivity in grains includes 0.25 W/(m K) of tunnelling, which was calculated again with the walls' scattering added to the modes' widths. The values by axis within one grain include tunnelling.", "Tunnelling isn't calculated again for the mean values without four-phonon scattering and with one isotope of each element, but is held at 0.25 W/(m K).", "By the fitted force constants, the lowest optical mode at Γ is 38 cm⁻¹, with 57% of its kinetic energy on W and 36% on F (23% on F1 and 11% on F3); and the lowest mode of the waves that double the cell, at q = (0, 0, 1/2), is 33 cm⁻¹, moving the atoms mostly along b, with 69% of its kinetic energy on W and 23% on F (13% on F1). Under 40 cm⁻¹ the fit can be off by tens of cm⁻¹, and can hide a weak instability. A mode can be low because its atoms are heavy, so these shares needn't show which atom is held most loosely.", "A separate calculation of its harmonic spectrum, by frozen waves, found no imaginary mode at its own wavevectors."]}, "run_times": {"this_property": ["Drawing of randomly displaced supercells: 2 s on 4 vCPUs (AMD EPYC).", "r²SCAN+U single point, 73 runs (spin-polarised): from 22 s (60 atoms, 8 k-points) to 1.7 min (100 atoms, 12 k-points) on 16 vCPUs, summing to 68 min.", "r²SCAN+U single point (100 atoms, 6 k-points, spin-polarised): 4.5 min on 16 vCPUs (AMD EPYC).", "PBEsol+U single point, 4 runs (20 atoms, spin-polarised): from 10 s (18 k-points, light settings) to 23 s (36 k-points) on 4 vCPUs (AMD EPYC), summing to 64 s.", "PBEsol+U single point (20 atoms, 150 k-points, spin-polarised): 24 s on 16 vCPUs (AMD EPYC).", "PBEsol+U search for the lowest filling of the orbitals, 2 runs (20 atoms, spin-polarised, light settings): 9 s (8 k-points) and 76 s (12 k-points) on 4 vCPUs (AMD EPYC).", "PBEsol+U relaxation, 2 runs (20 atoms, 36 k-points, spin-polarised): 12 s (2 steps) and 35 s (14 steps) on 16 vCPUs (AMD EPYC).", "PBEsol+U single point with band energies, 2 runs (20 atoms, 150 k-points, spin-polarised): 23 s (bands at 29 k-points) and 45 s (bands at 92 k-points) on 16 vCPUs (AMD EPYC).", "PBEsol+U DFPT permittivity and Born charges with their ground state (20 atoms, 75 k-points, further k-points of its own for the field's response, spin-polarised): 67 s on 16 vCPUs (AMD EPYC).", "phono3py and FourPhonon, phonon Boltzmann transport with three-phonon scattering and randomly sampled four-phonon processes, after a fit of force constants to given forces (20 atoms, 315 three-phonon q-points): 5.4 min on 16 vCPUs (AMD EPYC).", "Together these used 22 vCPU-hours."]}}